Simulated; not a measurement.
{"formula": "NiZn4", "space_group": "I4/m", "property": "plasma frequency and Fermi velocity", "method": {"name": "r²SCAN", "program": "The DFT code and BoltzTraP2 26.3.1", "known_error": "In our tests on 28 metals, its plasma frequencies missed the measured ones by 13% in the median and were mostly too high, most of all in the magnets Fe and FeSn, at 1.7 and 2.6 times the measured."}, "notes": ["BoltzTraP2 interpolated the bands from 414 irreducible k-points. The sums over the Fermi surface are at 300 K, without spin–orbit coupling. The plasma frequency is Drude's, unscreened. All electrons are taken to have one mean free path λ, which isn't calculated. Correlations that make electrons heavier are left out."], "structure": {"cell": {"a": 5.907, "c": 3.68}, "sites": [["Ni", "2a", 0, 0, 0], ["Zn", "8h", 0.2072, 0.3971, 0]], "relaxed_in": "r²SCAN", "starting_structure": "a calculated one from the Alexandria database"}, "values": {"plasma_frequency_eV": 6.29, "rms_fermi_velocity_1e5_m_per_s": 9.15, "resistivity_times_mean_free_path_1e-16_ohm_m2": 12.3, "lowest_plasma_frequency_eV": 6.19, "highest_plasma_frequency_eV": 6.48, "resistivity_times_mean_free_path_along_best_axis_1e-16_ohm_m2": 11.7, "resistivity_times_mean_free_path_along_worst_axis_1e-16_ohm_m2": 12.6}, "ground_state": {"method": "r²SCAN", "program": "dft", "energy_above_hull_meV_per_atom": 49, "magnetic_order": "none"}, "notes_on_the_results": {"notes": ["The plasma frequency is 6.19 eV in the ab plane and 6.48 along c, with a root mean square of 6.29. On their own k-mesh, these sums have 0.23 states per eV and atom at the Fermi level.", "The resistivity times λ is 12.6 × 10⁻¹⁶ Ω m² in the ab plane and 11.7 along c, with a harmonic mean of 12.3."]}, "run_times": {"this_property": ["r²SCAN single point with band energies, 3 runs (5 atoms, 768 k-points): from 10 s (bands at 168 k-points) to 14 s (bands at 414 k-points) on 4 vCPUs (AMD EPYC), summing to 36 s.", "BoltzTraP2, band interpolation and Boltzmann transport, 2 runs (5 atoms, 4 bands): 9 s (168 irreducible k-points) and 9 s (414 irreducible k-points) on 4 vCPUs (Intel Xeon).", "Together these used 3.6 vCPU-minutes."]}}